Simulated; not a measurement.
{"formula": "SnGe3O8", "space_group": "Immm", "property": "Mössbauer parameters", "of": {"nucleus": "119Sn"}, "method": {"name": "r²SCAN", "program": "dft", "known_error": "In our tests its isomer shifts missed 27 measured ones by 0.12 mm/s on average, and its splittings were typically a quarter off, and too large for tin(II)."}, "notes": ["The parameters are for atoms at rest. Velocities are for the γ ray of 23.87 keV. The splitting has the sign of eQVzz, for the excited level's tabulated quadrupole moment Q of −132 mb (Stone, IAEA, INDC(NDS)-0833, 2021).", "The isomer shift is against CaSnO₃ or SnO₂, from the density at the nucleus by a straight line that is fitted to the measured shifts of 27 sites. How well it ranks similar crystals hasn't been tested.", "Spin–orbit coupling is left out, which can move the gradients at and beside Sn. In our tests it moved some heavy elements' by next to nothing, and Bi's in Bi₂Se₃ by over half.", "The remaining notes are on the crystal's structure and ground state.", "The gap of an oxide of Zn, Cd, In or tetravalent Sn in r²SCAN is often half the real one."], "structure": {"cell": {"a": 5.914, "b": 6.322, "c": 6.424}, "sites": [["Sn", "2a", 0, 0, 0], ["Ge", "2b", 0, 0.5, 0.5], ["Ge", "4f", 0.2527, 0.5, 0], ["O", "4i", 0, 0, 0.3144], ["O", "4j", 0.5, 0, 0.3107], ["O", "8n", 0.2667, 0.1998, 0]], "relaxed_in": "r²SCAN", "starting_structure": "an ordered model of a disordered alloy, made by putting other elements into a structure from the Materials Project or the Crystallography Open Database and relaxing it with the learned potential PET-OMat"}, "values": {"sites": {"Sn": {"isomer_shift_mm_per_s": -0.01, "quadrupole_splitting_mm_per_s": -0.54, "Vzz_1e21_V_per_m2": 5.95, "asymmetry": 0.75, "Vzz_axis": "along b"}}}, "ground_state": {"method": "r²SCAN", "program": "dft", "energy_above_hull_meV_per_atom": 42, "magnetic_order": "none"}, "notes_on_the_results": {"notes": ["By Löwdin's projections, Sn's valence shell holds 0.77 s and 1.43 p electrons, of which the p orbital along the axis of Vzz holds 0.46 electrons, and the two across it 0.48 each on average. These counts move charge from anions to cations, so they compare only between sites with like neighbours, and to about 0.03 electron. In our tests an imbalance of under 0.2 electron followed the gradient poorly. In a few test crystals an s electron was worth about +3.6 mm/s of shift, and a p electron −0.4."]}, "run_times": {"this_property": ["r²SCAN single point with electric field gradients (12 atoms, 7×7×7 k-mesh): 6 s on 4 vCPUs (AMD EPYC).", "r²SCAN single point (12 atoms, 7×7×7 k-mesh): 13 s on 4 vCPUs (AMD EPYC).", "Together these used 76 vCPU-seconds."]}}